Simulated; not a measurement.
{"property": "core-level binding energies and their shifts (XPS)", "surface": "bare β-Si₃N₄(0001)", "species": "Si2H6 (disilane), after a reaction on the surface. It is split into SiH2 (bonded to the surface's N and Si), H (bonded to the surface's Si) and SiH3 (bonded to the surface's N and Si). Within the adsorbate 1 Si–H and 1 Si–Si bonds opened.", "structure_from": "r²SCAN+rVV10 in our DFT code relaxed it, after a search with a learned potential. That search was for the whole adsorbate and met this product on the way, so other products may lie lower, and the barrier to it wasn't calculated. In that functional it lies at -6.78 eV from the clean slab and the free adsorbate.", "series": ["Core levels of the products of the adsorption of Si2H6 on β-Si₃N₄(0001), changing how the surface is ended"], "slab": "The slab was cut from the bulk crystal, with five atomic planes. Its lowest layers are held at the bulk's places, and their cut bonds are capped with H. Its top was annealed with the learned potential PET-MAD-S 1.6, and r²SCAN+rVV10 then chose among several forms. Here its cell has 47 Si, 60 N and 24 H in all, on 1.50 nm², which makes 0.67 of the added species per nm². This is the cleaved face, whose threefold Si and twofold N atoms have states in the gap. The crystal's own narrow channels run straight through the slab, to its held back. The clean face is metastable, as a rearranged form of a slab of 123 atoms lies about 1.5 eV lower in r²SCAN+rVV10.", "definition": "A binding energy is the energy that takes one electron out of that atom's core shell, with the other electrons relaxed and the nuclei held, as in the main line of an X-ray photoelectron spectrum (XPS). It counts from the clean face's vacuum level, with the substrate's own lines held where they are on the clean face, as spectra are aligned in practice. A measured spectrum counts from the sample's Fermi level, and so lies several eV lower, so it's the distances between the lines here, the substrate's included, that compare with one. A shift is this line less the other, so that a positive one is a higher binding energy. Its initial-state part is the change in the depth of the shell's Kohn–Sham level without a hole, and its final-state part is the rest, which is negative where the hole is better screened. Satellites, multiplets and vibrations are left out.", "method": "Plane-wave PAW DFT in VASP 6.6.1, in r²SCAN, HSE06 and PBEsol, all on that one structure, with a cutoff of 450 eV, real-space projectors, Gaussian smearing of 0.05 eV, the Γ point, and the Coulomb kernel cut off across the vacuum. The PAW files are Si_GW, N_GW and H. Each energy is the difference of two self-consistent total energies, with and without the hole (ΔSCF). The hole is spherical and has no spin, and the rest of the core is frozen. The runs have no spin. The electron leaves the slab. Our own classical correction turns the thin slab, with a hole in every cell, into a thick solid with one hole. It treats the hole as a charge in a layered dielectric (after Komsa and Pasquarello, Phys. Rev. Lett. 110, 095505, 2013), whose permittivity is the slab's own answer to a field in r²SCAN. With a hole the bands' fillings are held, with few or no empty bands, so VASP's warnings of too few bands and of their order are expected. The energy is minimised until a step gains under 3 meV, or for at most 16 steps (twice, if those still gain over 30), in PBEsol from the ground state's orbitals, and then in each other functional from the last one's. That aims at the state which grows out of the ground state, though where the hole pulls an empty level down, electrons can drift into it. Charges are Bader's, from critic2, and count the hole's own. They're only a rough guide to a shift, since a hole makes its atom's basin swell, and the border between two atoms of one element moves easily. So a species' gain of Bader electrons overstates what the hole draws from the slab, most of all where its atom is bonded to the surface. A bond here is a distance within about 0.4 Å of the sum of two covalent radii. For H that is 0.3 Å, so a line's fragment may be named without an H that bridges to the surface.", "scale": "The calculation gives only differences, so each functional is made to match one measured line of each element, which no shift depends on: Si 2p3/2 at 107.1 eV in SiH4 gas (our estimate from the 107.3 eV that Ozaki et al., 2016 give for Si 2p, which we take for the doublet's centre); N 1s at 405.52 eV in NH3 gas (as given by Jana and Herbert, 2023).", "known_errors": "Our lab check was on OH, water and small molecules on oxides, half of them on TiO₂. r²SCAN missed 14 measured shifts between two lines of one element in one sample by 0.30 eV on average, or 11% of their mean size (HSE06 by 0.31 eV and PBEsol by 0.29 eV), and by 1.1 at most, and had the right sign in 14 of the 14 of 0.2 eV or more. It missed 4 distances between lines of unlike elements by 0.34 eV on average, or 0.16% (HSE06 by 0.26 eV and PBEsol by 0.53 eV), and by 0.5 at most. That met our own marks. It had no case like this one, with such a species on this sort of substrate, so these values' errors may be larger. On the molecules by which we chose the PAW files, r²SCAN's shifts differed on average from those of all-electron PySCF, whose whole core relaxes, by 0.18 eV for Si (7%; 6 molecules; 0.11 eV in the final-state part alone) and 0.04 eV for N (1%; 8 molecules; 0.02 eV in the final-state part alone). In tests on a few insulators and semiconductors, a line moved by 0.03 eV on average and 0.16 at most with the holes twice as far apart, at the same coverage (21 holes, in PBEsol); by 0.03 eV on average and 0.10 at most with a thicker slab (9 holes, in PBEsol); by 0.01 eV on average and 0.08 at most with a finer k-mesh (15 holes, in PBEsol); by 0.03 eV on average and 0.13 at most with a cutoff of 600 eV and exact projectors (9 holes, in r²SCAN). Between our thin slabs of one compound, the distance of the substrate's own lines from each other varies by up to about 0.4 eV (0.7 in SrTiO₃). No shift of a surface species from a free molecule was checked against measurements, and such a one also has the error of the face's vacuum level. The lines are for this coverage, and include the field of the species in the other cells. In three PBEsol tests outside metals, a quarter of the coverage moved a line by 0.14 to 0.37 eV, or 14 to 27% of the species' change to the vacuum level. A line also depends on its structure: bonds 0.02 Å shorter moved one molecule's Hf 4f by 0.22 eV.", "substrate": {"about": "Its own lines are of a hole on one atom near the clean slab's middle, which is only 3 Å under its outermost atoms, moved by their initial-state shifts to the mean of that element's atoms there.", "binding_energy_eV": {"Si 2p3/2": {"r²SCAN": 106.81, "HSE06": 106.81, "PBEsol": 106.73}, "N 1s": {"r²SCAN": 402.64, "HSE06": 402.66, "PBEsol": 402.81}}, "standard_deviation_of_those_atoms'_levels_in_r²SCAN_eV": {"Si": 0.15, "N": 0.25}, "electronic_permittivity_in_the_slab's_middle_in_r²SCAN": 4.3, "change_of_the_vacuum_level_from_the_clean_face's_in_r²SCAN_eV": -0.53}, "lines": [{"line": "Si 2p3/2", "atom": "Si1", "which_is": "Si in SiH2, bonded to 2 H, and to N and Si of the surface", "atoms_like_it_with_itself": 1, "bond_lengths_ang": {"H": [1.48, 1.49], "surface N": [1.76], "surface Si": [2.36]}, "height_over_the_clean_face's_outermost_heavy_atom_ang": 1.1, "binding_energy_eV": {"r²SCAN": 106.23, "HSE06": 106.28, "PBEsol": 106.24}, "shifts": [{"from": "the substrate's own line", "eV": {"r²SCAN": -0.58, "HSE06": -0.54, "PBEsol": -0.48}, "initial-state_part_in_r²SCAN_eV": -0.6, "final-state_part_in_r²SCAN_eV": 0.02}, {"from": "free Si2H6's Si bonded to 3 H and Si", "eV": {"r²SCAN": -0.35, "HSE06": -0.32, "PBEsol": -0.38}, "initial-state_part_in_r²SCAN_eV": 1.1, "final-state_part_in_r²SCAN_eV": -1.45}], "in_r²SCAN": {"bader_charge_without_and_with_the_hole_e": [2.21, 1.22], "species'_gain_of_bader_electrons_with_the_hole": 1.17, "correction_for_the_hole's_images_already_included_eV": 2.0}}, {"line": "Si 2p3/2", "atom": "Si2", "which_is": "Si in SiH3, bonded to 3 H, and to N of the surface", "atoms_like_it_with_itself": 1, "bond_lengths_ang": {"H": [1.47, 1.48, 1.6], "surface N": [1.7]}, "height_over_the_clean_face's_outermost_heavy_atom_ang": 1.2, "binding_energy_eV": {"r²SCAN": 107.41, "HSE06": 107.53, "PBEsol": 107.28}, "shifts": [{"from": "the substrate's own line", "eV": {"r²SCAN": 0.6, "HSE06": 0.72, "PBEsol": 0.55}, "initial-state_part_in_r²SCAN_eV": 0.63, "final-state_part_in_r²SCAN_eV": -0.03}, {"from": "free Si2H6's Si bonded to 3 H and Si", "eV": {"r²SCAN": 0.83, "HSE06": 0.94, "PBEsol": 0.66}, "initial-state_part_in_r²SCAN_eV": 2.32, "final-state_part_in_r²SCAN_eV": -1.49}], "in_r²SCAN": {"bader_charge_without_and_with_the_hole_e": [2.71, 1.97], "species'_gain_of_bader_electrons_with_the_hole": 0.48, "correction_for_the_hole's_images_already_included_eV": 1.97}}, {"line": "Si 2p3/2", "atom": "Si3", "which_is": "surface Si bonded to 3 N, and to Si of the species", "atoms_like_it_with_itself": 1, "bond_lengths_ang": {"N": [1.74, 1.76, 1.8], "species Si": [2.36]}, "height_over_the_clean_face's_outermost_heavy_atom_ang": -0.2, "binding_energy_eV": {"r²SCAN": 107.07, "HSE06": 107.13, "PBEsol": 107.02}, "shifts": [{"from": "the substrate's own line", "eV": {"r²SCAN": 0.26, "HSE06": 0.32, "PBEsol": 0.29}, "initial-state_part_in_r²SCAN_eV": 0.47, "final-state_part_in_r²SCAN_eV": -0.21}], "in_r²SCAN": {"bader_charge_without_and_with_the_hole_e": [2.14, 1.79], "correction_for_the_hole's_images_already_included_eV": 1.88}}, {"line": "N 1s", "atom": "N4", "which_is": "surface N bonded to 2 Si, and to Si of the species", "atoms_like_it_with_itself": 1, "bond_lengths_ang": {"Si": [1.73, 1.74], "species Si": [1.76]}, "height_over_the_clean_face's_outermost_heavy_atom_ang": -0.2, "binding_energy_eV": {"r²SCAN": 402.98, "HSE06": 402.99, "PBEsol": 403.15}, "shifts": [{"from": "the substrate's own line", "eV": {"r²SCAN": 0.35, "HSE06": 0.33, "PBEsol": 0.33}, "initial-state_part_in_r²SCAN_eV": 0.28, "final-state_part_in_r²SCAN_eV": 0.07}], "in_r²SCAN": {"bader_charge_without_and_with_the_hole_e": [-2.3, -1.72], "correction_for_the_hole's_images_already_included_eV": 1.88}}, {"line": "N 1s", "atom": "N5", "which_is": "surface N bonded to 2 Si, and to Si of the species", "atoms_like_it_with_itself": 1, "bond_lengths_ang": {"Si": [1.76, 1.76], "species Si": [1.7]}, "height_over_the_clean_face's_outermost_heavy_atom_ang": -0.2, "binding_energy_eV": {"r²SCAN": 403.57, "HSE06": 403.59, "PBEsol": 403.68}, "shifts": [{"from": "the substrate's own line", "eV": {"r²SCAN": 0.93, "HSE06": 0.93, "PBEsol": 0.87}, "initial-state_part_in_r²SCAN_eV": 0.9, "final-state_part_in_r²SCAN_eV": 0.03}], "in_r²SCAN": {"bader_charge_without_and_with_the_hole_e": [-2.3, -1.73], "correction_for_the_hole's_images_already_included_eV": 1.89}}, {"line": "Si 2p3/2", "atom": "Si6", "which_is": "surface Si bonded to H and 3 N", "atoms_like_it_with_itself": 2, "bond_lengths_ang": {"H": [1.46], "N": [1.73, 1.74, 1.81]}, "height_over_the_clean_face's_outermost_heavy_atom_ang": -0.2, "binding_energy_eV": {"r²SCAN": 106.92, "HSE06": 106.93, "PBEsol": 106.84}, "shifts": [{"from": "the substrate's own line", "eV": {"r²SCAN": 0.11, "HSE06": 0.12, "PBEsol": 0.12}, "initial-state_part_in_r²SCAN_eV": -0.01, "final-state_part_in_r²SCAN_eV": 0.12}], "in_r²SCAN": {"bader_charge_without_and_with_the_hole_e": [2.96, 2.68], "range_of_the_like_atoms'_initial-state_shifts_from_this_one_eV": [0.0, 0.31], "correction_for_the_hole's_images_already_included_eV": 1.86}}], "agreement_of_the_functionals": {"shifts_whose_sign_they_agree_on": 8, "shifts_whose_sign_they_disagree_on": 0, "their_mean_span": "0.09 eV, or 18% of the shifts' mean size"}, "clean_face's_top_atoms'_binding_energies_in_r²SCAN_eV": ["N bonded to 3 Si, 0.0 Å deep: 404.16", "Si bonded to 3 N, 0.5 Å deep: 107.24", "N bonded to 2 Si, 0.2 Å deep: 401.74", "Si bonded to 4 N, 1.6 Å deep: 106.64", "N bonded to 3 Si, 1.7 Å deep: 402.12", "N bonded to 3 Si, 1.7 Å deep: 402.98"], "structure": {"about": "In Å, with z along the outward normal. The atoms with lines are numbered, and the rest of the species and the slab's nearest atoms follow.", "cell_ang": [[13.158, 0.0, 0.0], [-6.579, 11.395, 0.0], [0.0, 0.0, 20.0]], "atoms": ["Si1 0.00 0.00 0.00", "Si2 -3.32 2.06 0.05", "Si3 -0.62 1.87 -1.31", "N4 -0.02 -1.15 -1.33", "N5 -2.36 2.12 -1.35", "Si6 -1.01 -2.57 -1.30", "H -1.04 -0.41 0.97", "H 1.30 0.09 0.69", "H -2.56 1.62 1.23", "H -4.25 3.18 0.30", "H -4.33 0.84 -0.17", "H -1.87 -2.57 -0.11", "Si -4.79 -0.16 -1.47", "Si 0.55 -0.42 -2.81", "N -1.89 -2.64 -2.79", "N -0.17 1.18 -2.84", "Si -3.32 2.21 -2.83", "N 0.04 3.54 -1.11", "N 0.08 -4.00 -1.14", "N -6.53 -0.20 -1.12", "N -4.36 0.82 -2.82", "N -4.10 -1.60 -1.36", "N -4.32 3.59 -2.75", "N 2.25 -0.23 -2.77", "N -6.52 2.60 -1.33", "Si -0.78 -5.42 -1.58", "Si 1.71 3.55 -1.58", "N -2.35 2.16 -4.26", "N 0.04 -1.23 -4.26", "Si -0.99 -2.63 -4.26", "Si -0.62 1.99 -4.28", "Si -3.64 -2.43 -2.73", "N 2.48 2.16 -1.34", "Si 1.72 -4.05 -1.60", "Si -0.73 4.99 -1.61"]}, "run_times": ["the ground state of a slab in VASP, in PBEsol and then r²SCAN and then HSE06, with its answer to a field (131 atoms): 1,939 s on 16 vCPUs (Intel Xeon).", "a core hole of a slab in VASP, in PBEsol and then r²SCAN and then HSE06, 6 runs (131 atoms): 551 to 812 s each on 16 vCPUs (AMD EPYC, Intel Xeon)."]}